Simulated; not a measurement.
{"formula": "Cs2Rb3UO6", "space_group": "C2/m", "property": "band gap", "method": {"name": "HSE06, without phonons or spin–orbit coupling", "program": "dft", "known_error": "We have no test on such magnets, and in our tests on 44 magnetic insulators of 3d metals HSE06 missed the measured gap by 0.7 eV on average."}, "notes": ["The least direct gap is taken within one spin.", "Spin–orbit coupling, which is left out, may narrow this gap, as it does those of UO₃'s forms by 0.4 to 1.0 eV (Wei et al., 2025).", "Without it, HSE06's gaps for four of those are 0.3 to 1.3 eV wider than the measured ones.", "HSE06's band edges were sought on its k-mesh, at points where the ground state's bands lie at or near their edges, and where its own levels pointed to a narrower gap. So a place that symmetry doesn't fix is usually taken from those bands, and is only rough.", "HSE06 with spin–orbit coupling isn't set up here for magnets.", "Coordinates of k are in the reciprocal axes of the conventional cell.", "The remaining notes are on the crystal's structure and ground state.", "The ground state's two gaps alone don't show whether spin–orbit coupling has inverted the bands.", "r²SCAN can choose the wrong magnetic order, or give one to a crystal that really has none."], "caution": "The crystal's structure or ground state is in some doubt; see the notes after the results.", "values": {"band_gap_eV": 0.86, "gap_type": "indirect", "valence_top_at": "zone-boundary point k = (0, 1, 0)", "conduction_bottom_at": "near k = (0.67, 0, −0.07)", "least_direct_gap_eV": 0.9, "least_direct_gap_at": "near k = (0.19, 1, 0.03)", "band_gap_with_spin_orbit_eV": null, "sizes_of_the_largest_moments_within_atomic_spheres_μB": {"O": 0.15}}, "structure": {"cell": {"a": 7.066, "b": 12.145, "c": 6.731, "beta": 111.17}, "sites": [["Cs", "4g", 0, 0.1669, 0], ["Rb", "2c", 0, 0, 0.5], ["Rb", "4h", 0, 0.3391, 0.5], ["U", "2b", 0, 0.5, 0], ["O", "4i", 0.3307, 0, 0.1939], ["O", "8j", 0.1836, 0.3822, 0.201]], "relaxed_in": "r²SCAN", "starting_structure": "a calculated one from the Alexandria database"}, "ground_state": {"method": "r²SCAN", "program": "dft", "energy_above_hull_meV_per_atom": 57, "band_gap_eV": 0.11, "band_gap_with_spin_orbit_eV": 0.09, "magnetic_order": "ferromagnetic", "kind_of_order_is_decided_in_this_method": false}, "notes_on_the_results": {"notes": ["Both edges belong to the minority spin.", "The remaining notes are on the crystal's structure and ground state.", "The magnetic order is undecided, since a rougher run with opposed spins, which are slight within the atomic spheres, ended near or below parallel spins and wasn't followed up."]}, "run_times": {"this_property": ["HSE06 single point with band energies, 3 runs (12 atoms, 3×3×3 k-mesh, spin-polarised): from 3.4 min (bands at 9 k-points) to 7.4 min (bands at 10 k-points) on 16 vCPUs (Intel Xeon), summing to 15 min.", "PBEsol+U single point (12 atoms, 12 k-points, spin-polarised): 22 s on 4 vCPUs (Intel Xeon).", "HSE06 single point (12 atoms, 3×3×3 k-mesh, spin-polarised): 1.9 min on 16 vCPUs (AMD EPYC).", "Together these used 4.4 vCPU-hours."]}}